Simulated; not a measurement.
{"material": "amorphous Sb₂₄In₁₈Se₅₈", "family": "infrared chalcogenide glasses", "design": {"base": "Se", "second": "Sb", "second_percent": 24, "third": "In", "third_percent": 18, "fourth": null, "fourth_percent": 0}, "nominal_atomic_percent": {"In": 18.0, "Sb": 24.0, "Se": 58.0}, "method": "One cell of this glass, which learned potentials quenched from the melt and DFT then relaxed. One cell's values scatter about the glass's. The melts were cooled under a load, which was chosen to bring six trial glasses near their measured densities. So fast a quench leaves more disorder than a real glass has, and the composition may really crystallise or unmix. VASP then calculated the cells in r²SCAN+rVV10 at one k-point, without spin. A cell counts as relaxed if no force is over 0.15 eV/Å. A learned potential proposes how the ions follow a strain or a field, and directions in which it slides are pinned. That can leave one cell's modulus a fifth too high. The moduli are Voigt's averages, an upper bound. Neighbours are counted within 0.4 Å of the sum of their covalent radii but not across four-membered rings, and their means are over the atoms. The mean bond length averages each kind of bond's median. The formation energy is from the elements' crystals and molecules, whose runs had their own cutoff and k-meshes, with no correction. The electrons' responses are plain r²SCAN's. The spectrum is of independent electrons on a finer mesh, with the empty bands raised by HSE06's shift. Tauc's line is fitted where α is 100,000 to 400,000 per cm. The index is at 1550 nm, from that spectrum alone. The index leaves out the defects' absorption, below the Tauc gap or under 0.25 eV in r²SCAN. A nearly gapless cell's index can be a fifth from the others'.", "check_against_measurements": {"summary": "Against measurements on chalcogenide films and glasses, this method's mean error, and its root-mean-square error in a change, were: density 3% low and 4% (32 cases, and 1 with no value); Young's modulus 14% low and 20% (32 cases); index 7% high and 11% (18 cases); dielectric constant κ 4% high and 24% (8 cases, and 2 with no value); Tauc gap 22% low and 29% (27 cases). Over amorphous materials of all sorts, they were 1% high and 2% for 50 bond lengths, and 1% high and 13% for 53 coordination numbers. Between like materials the Tauc gap did no better than predicting no change. There were too few cases to judge dielectric constant κ. No formation energy or thermal conductivity was compared.", "properties": {"density": {"bar": "met", "least_change_taken_as_resolved": "10%"}, "Young's modulus": {"bar": "missed, with an error in a change of 20%, against a bar of 13% and 44% for predicting no change", "least_change_taken_as_resolved": "22%"}, "refractive index": {"bar": "missed, with an error in a change of 11%, against a bar of 3.5% and 22% for predicting no change", "least_change_taken_as_resolved": "13%"}, "mean bond length": {"bar": "missed, with an error in a change of 2.7% among films, against a bar of 2% and 22% for predicting no change", "least_change_taken_as_resolved": "4%"}, "mean coordination number": {"bar": "missed, with an error in a change of 13% (15% among films), against a bar of 10% and 69% for predicting no change", "least_change_taken_as_resolved": "17%"}}, "failed": {"Tauc gap, between like materials": "an error in a change of 29%, against a bar of 9% and 24% for predicting no change"}}, "atoms_in_the_cell": {"In": 18, "Sb": 24, "Se": 58}, "density_g_per_cm3": 5.313, "youngs_modulus_gpa": 23.269, "mean_coordination": 3.16, "mean_bond_length_angstrom": 2.685, "formation_energy_ev_per_atom": -0.345, "bulk_modulus_gpa": 19.681, "shear_modulus_gpa": 8.93, "failures": [], "structure_from_the_learned_potential": {"cubic_cell_side_angstrom": 14.325, "positions_angstrom": {"In": [[6.829, 3.321, 8.34], [0.143, 1.286, 5.076], [13.192, 2.193, 12.291], [6.915, 6.286, 5.088], [2.679, 1.733, 1.077], [7.137, 12.359, 12.99], [7.79, 6.287, 11.209], [3.954, 7.657, 1.867], [3.604, 0.007, 5.146], [11.09, 9.745, 13.673], [9.649, 3.28, 11.046], [10.775, 4.196, 2.857], [11.817, 8.989, 9.839], [1.369, 4.933, 0.497], [7.629, 13.593, 7.126], [12.692, 6.794, 6.511], [11.279, 13.578, 12.917], [8.11, 9.714, 6.053]], "Sb": [[11.126, 0.627, 4.907], [4.944, 10.295, 5.105], [4.694, 6.446, 8.011], [3.935, 7.305, 12.394], [0.255, 10.944, 11.042], [12.008, 10.643, 5.972], [10.808, 12.14, 2.222], [11.28, 0.734, 9.208], [1.089, 11.878, 4.676], [3.007, 3.347, 9.243], [5.318, 0.949, 10.866], [13.139, 2.451, 1.354], [3.879, 10.155, 12.245], [6.055, 1.379, 14.25], [10.418, 5.722, 14.181], [4.074, 12.01, 1.138], [10.321, 8.216, 2.787], [8.293, 11.144, 9.738], [7.794, 2.699, 4.714], [0.391, 7.952, 3.758], [0.926, 6.679, 8.931], [6.626, 12.082, 3.459], [2.007, 5.774, 4.985], [5.617, 4.573, 0.949]], "Se": [[8.689, 6.389, 1.671], [11.031, 1.654, 13.84], [5.873, 7.977, 10.731], [1.401, 4.846, 10.688], [9.289, 8.789, 9.515], [6.487, 11.142, 7.577], [12.091, 7.747, 0.89], [12.985, 0.218, 3.008], [9.89, 12.541, 8.208], [12.465, 10.483, 3.34], [2.207, 13.666, 2.984], [8.861, 1.74, 6.885], [7.118, 8.602, 3.846], [6.2, 14.261, 4.856], [7.88, 14.018, 0.473], [5.739, 12.692, 10.841], [0.383, 0.916, 14.175], [9.906, 7.468, 12.34], [3.126, 12.024, 6.358], [10.469, 8.548, 6.241], [13.505, 4.541, 13.528], [3.96, 14.197, 13.735], [5.649, 0.902, 8.272], [2.134, 10.986, 14.058], [14.2, 9.081, 6.258], [3.333, 9.891, 3.01], [3.228, 7.707, 6.233], [9.174, 4.914, 5.152], [3.53, 3.848, 13.769], [5.734, 7.172, 14.312], [9.642, 11.647, 12.206], [12.532, 6.554, 9.133], [12.573, 6.382, 3.947], [13.006, 14.068, 10.964], [8.186, 4.278, 12.955], [2.065, 9.355, 10.204], [7.012, 7.449, 7.473], [2.424, 2.112, 5.903], [9.424, 1.486, 3.083], [5.258, 4.064, 10.39], [5.344, 4.387, 6.387], [13.186, 8.981, 12.092], [5.919, 10.449, 14.259], [1.17, 3.383, 2.629], [4.704, 5.541, 3.204], [12.976, 11.091, 8.958], [12.361, 2.749, 5.683], [9.113, 0.795, 10.617], [0.343, 4.961, 6.893], [12.123, 3.23, 10.112], [9.208, 10.234, 1.284], [8.904, 11.992, 4.784], [5.098, 1.95, 2.307], [2.704, 1.227, 10.709], [1.607, 7.43, 0.766], [14.006, 13.292, 6.314], [12.567, 11.928, 0.206], [8.806, 4.905, 9.143]]}}, "structure_relaxed_by_dft": {"cubic_cell_side_angstrom": 14.408, "positions_angstrom": {"In": [[6.906, 3.102, 8.057], [0.139, 1.203, 5.569], [13.281, 2.2, 12.376], [6.766, 6.009, 4.886], [2.815, 1.61, 1.046], [7.234, 12.216, 13.068], [7.968, 6.556, 10.378], [4.127, 7.829, 1.726], [3.52, 14.291, 4.825], [11.304, 10.403, 13.975], [9.821, 3.372, 11.289], [11.179, 4.267, 2.754], [11.707, 8.741, 10.708], [1.608, 4.989, 0.394], [7.585, 13.429, 7.08], [11.441, 5.586, 7.206], [10.453, 14.221, 13.1], [8.144, 9.497, 6.083]], "Sb": [[11.301, 0.58, 4.874], [4.914, 10.156, 5.031], [4.726, 6.505, 8.291], [3.628, 7.414, 12.521], [0.179, 11.321, 10.747], [11.912, 10.753, 6.125], [10.775, 12.401, 2.517], [11.241, 0.622, 9.41], [0.827, 11.858, 5.098], [3.095, 3.331, 9.205], [5.473, 0.873, 10.787], [13.497, 2.505, 1.436], [3.826, 10.307, 12.254], [6.315, 1.401, 14.252], [10.881, 6.442, 13.881], [4.123, 12.161, 1.117], [10.859, 8.27, 2.899], [8.08, 10.855, 9.802], [7.905, 2.517, 4.483], [0.324, 8.009, 4.07], [0.532, 6.645, 9.291], [6.662, 11.981, 3.432], [2.037, 6.117, 5.615], [5.709, 4.625, 0.799]], "Se": [[9.377, 6.311, 1.576], [10.934, 2.331, 13.759], [5.582, 7.905, 10.392], [1.557, 4.73, 10.793], [9.405, 8.48, 9.238], [6.43, 10.907, 7.6], [12.531, 8.214, 0.877], [13.479, 0.255, 3.315], [9.643, 12.464, 8.49], [12.571, 10.728, 3.456], [2.25, 13.811, 2.576], [8.903, 1.47, 6.668], [7.083, 8.459, 3.819], [6.139, 14.169, 4.752], [8.064, 13.995, 0.435], [5.963, 12.649, 10.808], [0.501, 0.911, 14.107], [9.831, 8.501, 12.718], [3.191, 12.039, 6.267], [10.59, 8.536, 6.143], [13.695, 4.518, 13.774], [4.284, 14.277, 13.705], [5.679, 0.679, 8.193], [2.158, 11.254, 14.063], [14.357, 9.552, 6.318], [3.281, 9.967, 2.947], [2.948, 8.077, 7.078], [9.172, 4.814, 4.816], [3.69, 3.78, 13.711], [5.741, 7.192, 14.122], [9.667, 11.833, 12.139], [12.552, 6.315, 10.262], [12.69, 6.505, 4.243], [12.66, 14.069, 11.365], [8.441, 5.171, 12.593], [2.03, 9.58, 10.29], [7.017, 7.126, 7.285], [2.529, 2.015, 5.834], [9.877, 1.518, 2.915], [5.454, 3.927, 10.229], [5.541, 3.871, 5.95], [13.537, 9.752, 12.534], [5.947, 10.421, 14.354], [1.343, 3.463, 2.557], [4.553, 5.561, 2.986], [12.616, 10.665, 9.148], [12.408, 2.663, 5.983], [8.984, 0.934, 10.759], [0.237, 5.072, 7.188], [12.245, 3.06, 10.056], [9.368, 10.499, 1.479], [8.8, 11.92, 4.947], [5.311, 2.049, 2.173], [2.856, 1.194, 10.685], [1.849, 7.554, 0.396], [14.117, 13.312, 6.906], [12.21, 12.836, 0.348], [8.968, 4.526, 8.913]]}}, "run_times": ["melt and quench on a learned NEP in LAMMPS, and an anneal on PET-MAD-S 1.6, 6 runs (100 atoms): 1,287 to 1,893 s each on 4 vCPUs (AMD EPYC).", "r²SCAN+rVV10 relaxation in VASP, 4 runs (100 atoms): 675 to 1,967 s each on 16 vCPUs (AMD EPYC, Intel Xeon).", "r²SCAN response to a field in VASP, 2 runs (100 atoms): 2,423 to 3,389 s each on 16 vCPUs (AMD EPYC, Intel Xeon).", "r²SCAN+rVV10 force constants in VASP, 2 runs (100 atoms): 573 to 790 s each on 16 vCPUs (AMD EPYC).", "r²SCAN+rVV10 elastic constants in VASP, 4 runs (100 atoms): 448 to 897 s each on 16 vCPUs (AMD EPYC).", "HSE06 levels in VASP, 2 runs (100 atoms): 237 to 289 s each on 16 vCPUs (AMD EPYC).", "r²SCAN optical spectrum in VASP, 2 runs (100 atoms): 481 to 578 s each on 16 vCPUs (AMD EPYC, Intel Xeon)."]}